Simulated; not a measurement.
{"series": "A metal's adatom takes a ligand from the terrace and desorbs (the metal and its face: Ru on Ru(10-10); the atoms of that element that it already has: 3; its other ligands, which are O atoms: 0; the atoms of that element on the cell's terrace: 9)", "what_changes": "the element that it takes", "about": "These values are gathered from the members' own records, and the series may have further members that aren't given here. A pair of members is compared in the methods that have both. The methods disagree on it if two put it in opposite orders, each by more than any stated margin, and it's otherwise too close to tell if one is within that margin. Signs are counted likewise. A percentage is null where the mean size is within the margin. Agreement between methods doesn't show that they're right.", "quantities": [{"quantity": "the reaction energy of the ligand's uptake, to the lowest adsorbed product found, in eV", "methods_and_checks": ["Plane-wave PAW DFT on slabs in the DFT code, with no zero-point terms. A learned potential proposed the structures, r²SCAN+rVV10 converged them, and any other method is a single point on those. This sort of step hasn't been checked against measurements. In a related check of 14 measured bonds of H, O, Cl and I atoms to metals, r²SCAN+rVV10 overbound by a mean 12% (28% in the four with a halogen), where RPBE erred by 5%. RPBE has no dispersion term, so can put a state that dispersion binds, as it does a large adsorbed molecule, far too high. The methods' agreement is therefore also counted without it."], "members": [{"member": "O", "note": "Its own record lists a doubt.", "r²SCAN+rVV10": -0.45, "rev-vdW-DF2": -0.38, "RPBE": -0.13}, {"member": "F", "note": "Its own record lists a doubt.", "r²SCAN+rVV10": -0.28, "rev-vdW-DF2": -0.14, "RPBE": 0.08}], "agreement": {"margin": 0.03, "all methods but RPBE": {"on_each_member's_sign": {"agree": 2, "disagree": 0}, "on_each_pair's_order": {"agree": 1, "disagree": 0}}, "all methods": {"on_each_member's_sign": {"agree": 1, "disagree": 1}, "on_each_pair's_order": {"agree": 1, "disagree": 0}}, "rev-vdW-DF2 against r²SCAN+rVV10": {"on_each_member's_sign": {"agree": 2, "disagree": 0}, "on_each_pair's_order": {"agree": 1, "disagree": 0}, "mean_difference": 0.105, "mean_absolute_difference_as_percent_of_the_mean_size": 28.8, "mean_absolute_difference_in_changes_between_members_as_percent_of_their_mean_size": 41.2}, "RPBE against r²SCAN+rVV10": {"on_each_member's_sign": {"agree": 1, "disagree": 1}, "on_each_pair's_order": {"agree": 1, "disagree": 0}, "mean_difference": 0.34, "mean_absolute_difference_as_percent_of_the_mean_size": 93.2, "mean_absolute_difference_in_changes_between_members_as_percent_of_their_mean_size": 23.5}}}, {"quantity": "the desorption energy of the lowest adsorbed product found, in eV", "methods_and_checks": ["Plane-wave PAW DFT on slabs in the DFT code, with no zero-point terms. A learned potential proposed the structures, r²SCAN+rVV10 converged them, and any other method is a single point on those. This sort of step hasn't been checked against measurements. In a related check of 14 measured bonds of H, O, Cl and I atoms to metals, r²SCAN+rVV10 overbound by a mean 12% (28% in the four with a halogen), where RPBE erred by 5%. RPBE has no dispersion term, so can put a state that dispersion binds, as it does a large adsorbed molecule, far too high. The methods' agreement is therefore also counted without it."], "members": [{"member": "O", "note": "Its own record lists a doubt.", "r²SCAN+rVV10": 4.05, "rev-vdW-DF2": 3.27, "RPBE": 1.09}, {"member": "F", "note": "Its own record lists a doubt.", "r²SCAN+rVV10": 4.02, "rev-vdW-DF2": 3.71, "RPBE": 1.36}], "agreement": {"margin": 0.03, "all methods but RPBE": {"on_each_member's_sign": {"agree": 2, "disagree": 0}, "on_each_pair's_order": {"agree": 0, "disagree": 0, "too_close_to_tell": 1}}, "all methods": {"on_each_member's_sign": {"agree": 2, "disagree": 0}, "on_each_pair's_order": {"agree": 0, "disagree": 0, "too_close_to_tell": 1}}, "rev-vdW-DF2 against r²SCAN+rVV10": {"on_each_member's_sign": {"agree": 2, "disagree": 0}, "on_each_pair's_order": {"agree": 0, "disagree": 0, "too_close_to_tell": 1}, "mean_difference": -0.545, "mean_absolute_difference_as_percent_of_the_mean_size": 13.5, "mean_absolute_difference_in_changes_between_members_as_percent_of_their_mean_size": 1566.7}, "RPBE against r²SCAN+rVV10": {"on_each_member's_sign": {"agree": 2, "disagree": 0}, "on_each_pair's_order": {"agree": 0, "disagree": 0, "too_close_to_tell": 1}, "mean_difference": -2.81, "mean_absolute_difference_as_percent_of_the_mean_size": 69.6, "mean_absolute_difference_in_changes_between_members_as_percent_of_their_mean_size": 1000.0}}}, {"quantity": "the reaction energy, to the product in the gas, in eV", "methods_and_checks": ["Plane-wave PAW DFT on slabs in the DFT code, with no zero-point terms. A learned potential proposed the structures, r²SCAN+rVV10 converged them, and any other method is a single point on those. This sort of step hasn't been checked against measurements. In a related check of 14 measured bonds of H, O, Cl and I atoms to metals, r²SCAN+rVV10 overbound by a mean 12% (28% in the four with a halogen), where RPBE erred by 5%. RPBE has no dispersion term, so can put a state that dispersion binds, as it does a large adsorbed molecule, far too high. The methods' agreement is therefore also counted without it."], "members": [{"member": "O", "note": "Its own record lists a doubt.", "r²SCAN+rVV10": 3.6, "rev-vdW-DF2": 2.89, "RPBE": 0.96}, {"member": "F", "note": "Its own record lists a doubt.", "r²SCAN+rVV10": 3.73, "rev-vdW-DF2": 3.57, "RPBE": 1.44}], "agreement": {"margin": 0.03, "all methods but RPBE": {"on_each_member's_sign": {"agree": 2, "disagree": 0}, "on_each_pair's_order": {"agree": 1, "disagree": 0}}, "all methods": {"on_each_member's_sign": {"agree": 2, "disagree": 0}, "on_each_pair's_order": {"agree": 1, "disagree": 0}}, "rev-vdW-DF2 against r²SCAN+rVV10": {"on_each_member's_sign": {"agree": 2, "disagree": 0}, "on_each_pair's_order": {"agree": 1, "disagree": 0}, "mean_difference": -0.435, "mean_absolute_difference_as_percent_of_the_mean_size": 11.9, "mean_absolute_difference_in_changes_between_members_as_percent_of_their_mean_size": 423.1}, "RPBE against r²SCAN+rVV10": {"on_each_member's_sign": {"agree": 2, "disagree": 0}, "on_each_pair's_order": {"agree": 1, "disagree": 0}, "mean_difference": -2.46, "mean_absolute_difference_as_percent_of_the_mean_size": 67.3, "mean_absolute_difference_in_changes_between_members_as_percent_of_their_mean_size": 269.2}}}]}